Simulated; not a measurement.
{"molecule": "WO2Cl", "what": "The cross section and rate for the ionisation of chlorodioxotungsten by electrons, with its polarisability, in the gas", "formula": "ClO2W", "about": "Each species is calculated as one molecule in vacuum, in its lowest form found. Molecules are chosen to fill series, and some have never been made.", "series": ["The ions of MO2Cl, in the gas", "The ions of WO2X, in the gas", "The ions of WOₙCl, in the gas", "The ions of WO2Clₙ, in the gas"], "method": {"structure": "The lowest form found of the neutral, a doublet, from starts that the learned potential OrbMol-v2 proposed. It was relaxed in ωB97X-D3(BJ), in PySCF.", "cross_section": "The binary-encounter-Bethe (BEB) model of Kim and Rudd (Phys. Rev. A 50, 3954), a formula with no fitted constant, on the binding and kinetic energies of Hartree–Fock orbitals from PySCF 2.15.1. Those are in def2-TZVP. The level with the largest share (87%) of the orbital that ωB97X-D3(BJ)'s ion lacks is moved to ωB97M-V's vertical ionisation energy, as is any that lies above that, and the others keep Hartree–Fock's energies, which are often too deep. The rates depend strongly on those levels, so they're rougher than the peak. It's the total over all the ions that a collision gives, but leaves out excitation followed by autoionisation. Orbitals of like energies are listed together. Atoms beyond Ne have that basis uncontracted, and SBKJC core potentials, after Huo and Kim (Chem. Phys. Lett. 319, 576). Ionisation from those cores is left out.", "on_G₀W₀'s_levels": "The same sum, on ωB97X-D3(BJ)'s orbitals in that basis, with their binding energies from PySCF's G₀W₀ (density-fitted, by analytic continuation), and with no level moved. Each estimates a band of the photoelectron spectrum, without spin–orbit coupling, though beyond about 20 eV a real band often breaks up into satellites. Levels that DFT puts deeper than 40 eV only keep DFT's energies, and are marked so. A level's make-up is Löwdin's, in the free atoms' orbitals. Each spin has levels of its own, which only roughly stand for the ion's multiplets.", "dipole_and_polarisability": "ωB97M-V without its VV10 term, in PySCF, with all electrons in x2c-TZVPPall and diffuse functions. The polarisability is the electronic part alone, from the dipole in small static fields."}, "checks_against_measurements": ["On 1 measured peak cross section of a transition metal's compound, BEB on Hartree–Fock's levels is off by 0.30 Å² (2.0%), but that is too few to judge. BEB on G₀W₀'s levels is off by 9.7%.", "The rates, and the cross sections away from the peak, aren't checked.", "On 23 measured first photoelectron bands of transition metals' compounds (mostly closed shells), G₀W₀ is off by a mean of 0.25 eV (2.6%) and at most 0.7 eV, which passes the limit of 5% that was set beforehand. Their deeper levels aren't checked.", "On 16 measured polarisabilities (of hydrides, halides, three metallocenes and OsO4), ωB97M-V is off by a mean of 0.31 Å³ (3.6%), which passes the limit of 6% that was set beforehand, as do its trends. It had no case like this one, so this counts as unchecked."], "vertical_ionisation_energy_eV": {"ωB97M-V": 10.11, "PBE0-D3(BJ)": 10.09, "r²SCAN-D4": 10.03, "B2GP-PLYP-D3(BJ)": 9.8, "CCSD(T)": 9.92}, "Hartree–Fock_orbitals_[binding_eV,kinetic_eV,electrons]": [[11.5, 39.2, 1, "moved to the ionisation energy"], [13.0, 43.0, 1], [13.1, 59.1, 1], [13.7, 31.9, 2], [13.8, 37.3, 1], [14.0, 28.7, 1], [14.2, 60.2, 1], [14.6, 44.4, 2], [14.8, 34.9, 1], [15.7, 58.0, 1], [16.2, 55.7, 1], [16.3, 43.5, 2], [16.8, 58.6, 2], [17.0, 49.4, 1], [17.2, 54.4, 1], [30.5, 16.4, 2], [33.8, 80.0, 2], [35.2, 83.1, 2], [55.2, 51.5, 1], [57.0, 49.3, 2], [58.4, 49.3, 3], [97.5, 36.7, 2], [560.7, 794.6, 4]], "BEB_cross_section_Å²": {"12 eV": 0.11, "15 eV": 0.563, "20 eV": 2.48, "30 eV": 5.42, "50 eV": 8.09, "70 eV": 8.91, "100 eV": 9.01, "200 eV": 7.57, "500 eV": 4.65, "1000 eV": 2.87}, "its_peak": {"eV": 87, "Å²": 9.06}, "BEB_rate_coefficient_for_Maxwellian_electrons_m³_per_s": {"kT = 2 eV": {"value": 9.7e-17, "with_the_methods'_highest_and_lowest_ionisation_energies": [9.7e-17, 1.1e-16]}, "kT = 3 eV": {"value": 1e-15, "with_the_methods'_highest_and_lowest_ionisation_energies": [1e-15, 1.1e-15]}, "kT = 5 eV": {"value": 8.5e-15, "with_the_methods'_highest_and_lowest_ionisation_energies": [8.5e-15, 8.7e-15]}, "kT = 10 eV": {"value": 5.2e-14, "with_the_methods'_highest_and_lowest_ionisation_energies": [5.2e-14, 5.3e-14]}}, "on_G₀W₀'s_levels": {"G₀W₀_levels_[binding_eV,kinetic_eV,electrons,make-up]": [[10.0, 37.9, 1, "52% W 5d, 25% W 6s"], [11.9, 64.2, 2, "95% O 2p"], [12.6, 43.6, 1, "52% Cl 3p, 44% O 2p"], [12.6, 49.0, 1, "54% O 2p, 41% Cl 3p"], [12.8, 33.5, 2, "78% Cl 3p"], [12.9, 44.7, 2, "55% O 2p, 34% Cl 3p"], [13.7, 43.5, 1, "40% O 2p, 34% Cl 3p"], [13.8, 41.2, 1, "37% Cl 3p, 33% O 2p"], [14.0, 52.7, 2, "62% O 2p, 34% W 5d"], [14.6, 46.5, 2, "44% O 2p, 34% Cl 3p"], [14.7, 54.3, 2, "52% O 2p, 26% W 5d"], [15.2, 43.0, 2, "38% O 2p, 32% W 5d"], [25.7, 16.9, 2, "90% Cl 3s"], [28.6, 84.5, 2, "82% O 2s"], [29.1, 80.7, 2, "79% O 2s"], [51.4, 50.2, 3, "98% W 5p", "DFT's"], [52.0, 49.3, 3, "94% W 5p", "DFT's"], [87.3, 37.2, 2, "97% W 5s", "DFT's"], [524.0, 793.9, 4, "100% O 1s", "DFT's"]], "BEB_cross_section_Å²": {"12 eV": 0.125, "15 eV": 1.03, "20 eV": 3.48, "30 eV": 6.77, "50 eV": 9.68, "70 eV": 10.5, "100 eV": 10.5, "200 eV": 8.7, "500 eV": 5.29, "1000 eV": 3.25}, "its_peak": {"eV": 83, "Å²": 10.6}, "BEB_rate_coefficient_for_Maxwellian_electrons_m³_per_s": {"kT = 2 eV": 1.5e-16, "kT = 3 eV": 1.5e-15, "kT = 5 eV": 1.2e-14, "kT = 10 eV": 6.7e-14}, "agreement": "Its first level, at 10.02 eV, is 1% below ωB97M-V's vertical ionisation energy without its spin–orbit shift. Its peak is 17% above that on Hartree–Fock's levels, and its rate at kT = 3 eV is 50% above theirs."}, "in_ωB97M-V": {"dipole_moment_D": 2.38, "mean_polarisability_Å³": 8.52}, "atoms_in_ωB97X-D3(BJ)_Å": "W 0.000 0.000 0.000; O 1.054 -0.902 -0.976; O 0.323 1.660 -0.126; Cl -0.782 -0.868 1.946", "run_times": ["ωB97X-D3(BJ) relaxations of a neutral species, with its vibrations, and its single points in four functionals and with spin–orbit coupling, and its ions at that structure, its Hartree–Fock orbitals and its dipole in small fields, in PySCF (4 atoms): 532 s on 4 vCPUs (AMD EPYC).", "ωB97X-D3(BJ) single points of a neutral and its cation, with the neutral's Hartree–Fock orbitals and G0W0 levels, in PySCF (4 atoms): 31 s on 4 vCPUs (AMD EPYC)."]}